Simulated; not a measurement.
{"formula": "La2CuO4", "space_group": "I4/mmm", "property": "altermagnetism and spin splitting", "method": {"name": "r²SCAN", "program": "dft", "known_error": "Its classing of a given order agreed with a second analysis for all 137 antiferromagnets in our tests, so it is as sure as the calculated order and structure."}, "notes": ["In the calculated order, spins are opposed in all of the Cu–Cu pairs at 3.78 Å and in none at 5.34 Å. The real crystal's pattern can be another.", "The remaining notes are on the crystal's structure and ground state.", "A measured crystal that otherwise matches it is reported with a distortion to a lower symmetry, which the calculated one lacks.", "r²SCAN can choose the wrong magnetic order, or give one to a crystal that really has none."], "caution": "The crystal's structure or ground state is in some doubt; see the notes after the results.", "values": {"is_altermagnet": false, "largest_spin_moment_within_a_sphere_μB": 0.5}, "measured": ["Measured on La2CuO4 (Cmce): ordered moment 0.5 μB (for Cu, approximate value).", "Measured on La2CuO4 (Cmce): ordered moment 0.6 μB (for Cu, neutron diffraction).", "Measured on La2CuO4 (phase not stated): ordered moment 0.48 μB (powder, for Cu, 10 K, sample with Neel temperature 220 K, neutron diffraction)."], "structure": {"cell": {"a": 3.778, "c": 13.206}, "sites": [["La", "4e", 0, 0, 0.3613], ["Cu", "2a", 0, 0, 0], ["O", "4c", 0, 0.5, 0], ["O", "4e", 0, 0, 0.1849]], "relaxed_in": "r²SCAN", "starting_structure": "a calculated one from the Materials Project"}, "ground_state": {"method": "r²SCAN", "program": "dft", "energy_above_hull_meV_per_atom": 29, "magnetic_order": "antiferromagnetic"}, "notes_on_the_results": {"notes": ["It isn't an altermagnet, since a translation takes one spin's atoms to the other's, which makes the two spins' bands the same at every k-point. None of the orders that were searched is one.", "The remaining notes are on the crystal's structure and ground state.", "The crystal lies 29 meV per atom above another structure of this formula, one from the Materials Project in space group I4/mmm too but with its atoms arranged differently.", "Without a U, the gap in r²SCAN of a compound with moments on an open d shell can be several times too narrow."]}}